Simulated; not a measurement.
{"formula": "Ti2Ru3Sb2", "space_group": "R3m", "property": "large polarons", "method": {"name": "r²SCAN, by Fröhlich's model and Feynman's solution of it, from the band masses, the Born charges and the vibrations at Γ", "program": "dft", "known_error": "In our tests on six simple semiconductors and halides, the electrons' coupling lay within 20% of the value that follows from measurements in five (listed by Devreese, arXiv:cond-mat/0004497) and was half of it in CuCl (whose measured phonon we took from memory), and holes, edges of d or f bands and compounds of Pb, Bi or Po weren't tested."}, "notes": ["Spin–orbit coupling is left out. Where an edge is made of the levels of Sb, other than s levels, it can change that carrier's mass severalfold, and the other values change with the mass.", "Masses are in electron masses, at the polar phonons' energy from each band edge, and α is the Fröhlich coupling. The model leaves out short-range forces, which can trap a carrier whatever its α.", "Here k is in the reciprocal vectors of the cell that is given."], "caution": "Some of these results are doubtful; see the notes after them.", "structure": {"cell": {"a": 4.375, "c": 21.272}, "sites": [["Ti", "3a", 0, 0, 0], ["Ti", "3a", 0, 0, 0.4925], ["Ru", "3a", 0, 0, 0.1241], ["Ru", "3a", 0, 0, 0.6186], ["Ru", "3a", 0, 0, 0.8724], ["Sb", "3a", 0, 0, 0.2528], ["Sb", "3a", 0, 0, 0.7426]], "relaxed_in": "r²SCAN", "starting_structure": "a calculated one from the Open Quantum Materials Database"}, "values": {"electron_frohlich_coupling": 0.332, "electron_polaron_binding_meV": 12, "electron_polaron_mass_m_e": 0.75, "hole_frohlich_coupling": 0.307, "hole_polaron_binding_meV": 11, "hole_polaron_mass_m_e": 0.6, "mean_longitudinal_polar_phonon_meV": 36}, "ground_state": {"method": "r²SCAN", "program": "dft", "energy_above_hull_meV_per_atom": 0, "magnetic_order": "none"}, "notes_on_the_results": {"notes": ["ε∞ is 24.50 and ε₀ is 48.1, and 1/ε∞ − 1/ε₀, as a mean over directions, is 0.0200. The longitudinal polar modes that screen most lie at about 38 meV.", "Electrons, at the zone-boundary point k = (0, 0.5, 1): the conductivity mass is 0.71, and α uses ⟨√m⟩² = 0.73. Summed over the polar modes, α is 0.33, and with a mean phonon of 36 meV the length √(ħ/2mω) is 12.0 Å. The polaron is bound by 12.1 meV, and its mass is 0.75.", "Holes, at Γ: the conductivity mass is 0.56, and α uses ⟨√m⟩² = 0.62. Summed over the polar modes, α is 0.31, and with a mean phonon of 36 meV the length √(ħ/2mω) is 13.0 Å. The polaron is bound by 11.2 meV, and its mass is 0.60. With the band's anisotropy, the coupling is taken to add to the polaron's mass as α = 0.37 would in a round band. By direction and band, the masses run from about 0.25 to 1.2 or more, so one mass stands for them only roughly.", "With so narrow a calculated gap, ε∞ and a light band's mass can be far off, and the polarons' values with them.", "The remaining notes are on the crystal's structure and ground state.", "Without spin–orbit coupling, a narrow gap in r²SCAN of a compound of Sb, Te, Hg or Tl can be too wide as well as too narrow."]}, "run_times": {"this_property": ["r²SCAN DFPT Γ-point phonons, permittivity and Born charges with their ground state (7 atoms, 196 k-points, further k-points of its own for the field's response): 39 s on 16 vCPUs (AMD EPYC).", "r²SCAN single point with band energies, 2 runs (7 atoms, 196 k-points): 14 s (bands at 56 k-points) and 19 s (bands at 98 k-points) on 4 vCPUs (AMD EPYC).", "Together these used 13 vCPU-minutes."]}}